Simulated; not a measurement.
{"formula": "LaRh3Sb2", "space_group": "C2/m", "property": "plasma frequency and Fermi velocity", "method": {"name": "r²SCAN", "program": "The DFT code and BoltzTraP2 26.3.1", "known_error": "In our tests on 28 metals, its plasma frequencies missed the measured ones by 13% in the median and were mostly too high, most of all in the magnets Fe and FeSn, at 1.7 and 2.6 times the measured."}, "notes": ["BoltzTraP2 interpolated the bands from 427 irreducible k-points. The sums over the Fermi surface are at 300 K, without spin–orbit coupling. The plasma frequency is Drude's, unscreened. All electrons are taken to have one mean free path λ, which isn't calculated. Correlations that make electrons heavier are left out."], "values": {"plasma_frequency_eV": 2.07, "rms_fermi_velocity_1e5_m_per_s": 3.34, "resistivity_times_mean_free_path_1e-16_ohm_m2": 41.6, "lowest_plasma_frequency_eV": 1.33, "highest_plasma_frequency_eV": 2.46, "resistivity_times_mean_free_path_along_best_axis_1e-16_ohm_m2": 32.4, "resistivity_times_mean_free_path_along_worst_axis_1e-16_ohm_m2": 80.7}, "structure": {"cell": {"a": 17.272, "b": 4.227, "c": 10.328, "beta": 106.42}, "sites": [["La", "2a", 0, 0, 0], ["La", "4i", 0.1621, 0, 0.7058], ["Rh", "2d", 0, 0.5, 0.5], ["Rh", "4i", 0.0467, 0, 0.334], ["Rh", "4i", 0.2164, 0, 0.3905], ["Rh", "4i", 0.3228, 0, 0.0422], ["Rh", "4i", 0.3792, 0, 0.7996], ["Sb", "4i", 0.1935, 0, 0.1245], ["Sb", "4i", 0.3597, 0, 0.5455], ["Sb", "4i", 0.4643, 0, 0.2256]], "relaxed_in": "r²SCAN", "starting_structure": "a calculated one from the Alexandria database"}, "ground_state": {"method": "r²SCAN", "program": "dft", "energy_above_hull_meV_per_atom": 0, "magnetic_order": "none"}, "notes_on_the_results": {"notes": ["The plasma frequency is 2.46 eV at 2° from a, 2.23 along b and 1.33 at 2° from the normal to the ab plane, with a root mean square of 2.07. On their own k-mesh, these sums have 0.29 states per eV and atom at the Fermi level.", "The resistivity times λ is 32.4 × 10⁻¹⁶ Ω m² along b, 34.6 at 5° from a and 80.7 at 5° from the normal to the ab plane, with a harmonic mean of 41.6."]}, "run_times": {"this_property": ["r²SCAN single point with band energies, 5 runs (18 atoms, 144 k-points): from 23 s (bands at 69 k-points) to 2.0 min (bands at 427 k-points) on 16 vCPUs, summing to 5.1 min.", "BoltzTraP2, band interpolation and Boltzmann transport, 3 runs (18 atoms, 8 bands): from 3 s (69 irreducible k-points) to 3 s (427 irreducible k-points) on 4 vCPUs (Intel Xeon), summing to 9 s.", "Together these used 82 vCPU-minutes."]}}